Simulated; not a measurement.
{"series": "Knocking atoms off bare β-Si₃N₄(10-10), then modified (added HF: 1 in the cell, or 0.8 per nm²), along the normal", "what_changes": "the kicked atoms", "about": "These values are gathered from the members' own records, and the series may have further members that aren't given here. A pair of members is compared in the methods that have both. The methods disagree on it if two put it in opposite orders, each by more than any stated margin, and it's otherwise too close to tell if one is within that margin. Signs are counted likewise. A percentage is null where the mean size is within the margin. Agreement between methods doesn't show that they're right.", "quantities": [{"quantity": "the least kick that takes it off, in eV", "methods_and_checks": ["Molecular dynamics in r²SCAN in VASP, on few k-points, with each threshold found to within 3%. Where surfaces are compared, each has one site, chosen for its few bonds to the host, and beside a foreign atom if any is. It needn't be the easiest site. A group's atoms all get the same velocity, and the threshold for a recoil of just one of them could be quite different. A sample was searched again in other functionals. Three thresholds in r²SCAN were checked against electron-beam damage. A threshold's largest part is the energy to free an atom, which was checked by 24 elements' cohesive energies, without zero-point or spin–orbit terms. In r²SCAN those are a mean of 0.36 eV (6%) off, and the differences between elements 0.51 eV (25%), of which 94% have the right sign. The three thresholds meet the marks that were set beforehand, and those differences miss theirs, of 20%. Neither check has a surface of this sort, so it's unchecked."], "members": [{"member": "H from atom 96, with 1 bond to N", "r²SCAN": 4.71}, {"member": "NH from atom 84, with 2 bonds to Si", "r²SCAN": 8.98}, {"member": "SiF from atom 90, with 3 bonds to N", "r²SCAN": 14.6}]}, {"quantity": "the frozen removal energy, in eV", "methods_and_checks": ["In VASP, on few k-points. The energy to take the kicked atoms far away with every atom frozen, theirs and the slab's, as single points on the r²SCAN structure. The slab and the free atoms are each neutral, and each the lowest that a few starting spins led to. The other methods start from r²SCAN's electronic states, and only rVV10 has long-range dispersion. Nothing relaxes, so it's more than a desorption energy. It can't be measured."], "members": [{"member": "H from atom 96, with 1 bond to N", "r²SCAN": 4.23, "r²SCAN+rVV10": 4.26, "PBEsol": 4.29, "RPBE": 3.9, "HSE06": 4.46}, {"member": "NH from atom 84, with 2 bonds to Si", "r²SCAN": 7.03, "r²SCAN+rVV10": 7.14, "PBEsol": 7.31, "RPBE": 6.3, "HSE06": 7.01}, {"member": "SiF from atom 90, with 3 bonds to N", "r²SCAN": 12.45, "r²SCAN+rVV10": 12.64, "PBEsol": 12.33, "RPBE": 10.99, "HSE06": 12.94}], "agreement": {"margin": 0.1, "all methods": {"on_each_member's_sign": {"agree": 3, "disagree": 0}, "on_each_pair's_order": {"agree": 3, "disagree": 0}}, "r²SCAN+rVV10 against r²SCAN": {"on_each_member's_sign": {"agree": 3, "disagree": 0}, "on_each_pair's_order": {"agree": 3, "disagree": 0}, "mean_difference": 0.11, "mean_absolute_difference_as_percent_of_the_mean_size": 1.4, "mean_absolute_difference_in_changes_between_members_as_percent_of_their_mean_size": 1.9}, "PBEsol against r²SCAN": {"on_each_member's_sign": {"agree": 3, "disagree": 0}, "on_each_pair's_order": {"agree": 3, "disagree": 0}, "mean_difference": 0.0733, "mean_absolute_difference_as_percent_of_the_mean_size": 1.9, "mean_absolute_difference_in_changes_between_members_as_percent_of_their_mean_size": 4.9}, "RPBE against r²SCAN": {"on_each_member's_sign": {"agree": 3, "disagree": 0}, "on_each_pair's_order": {"agree": 3, "disagree": 0}, "mean_difference": -0.84, "mean_absolute_difference_as_percent_of_the_mean_size": 10.6, "mean_absolute_difference_in_changes_between_members_as_percent_of_their_mean_size": 13.7}, "HSE06 against r²SCAN": {"on_each_member's_sign": {"agree": 3, "disagree": 0}, "on_each_pair's_order": {"agree": 3, "disagree": 0}, "mean_difference": 0.233, "mean_absolute_difference_as_percent_of_the_mean_size": 3.1, "mean_absolute_difference_in_changes_between_members_as_percent_of_their_mean_size": 6.2}}}]}